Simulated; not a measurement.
{"material": "amorphous Hf₅₁Si₃₇Al₁₂ oxide", "family": "amorphous high-κ oxides", "design": {"base": "Hf", "second": "Al", "second_percent": 12, "third": "Si", "third_percent": 37, "fourth": null, "fourth_percent": 0, "nitrogen": 0}, "nominal_atomic_percent": {"Al": 4.08, "Hf": 17.35, "O": 65.99, "Si": 12.59}, "method": "One cell of this glass, which learned potentials quenched from the melt and DFT then relaxed. One cell's values scatter about the glass's. Springs kept the hot anions from pairing. So fast a quench leaves more disorder than a real glass has, and the composition may really crystallise or unmix. VASP then calculated the cells in r²SCAN+rVV10 at one k-point, without spin. A cell counts as relaxed if no force is over 0.15 eV/Å. A learned potential proposes how the ions follow a strain or a field, and directions in which it slides are pinned. That can leave one cell's modulus a fifth too high. The moduli are Voigt's averages, an upper bound. Neighbours are counted within 1.32 times the cation's usual distance to its three nearest anions, and their means are over the cations. The mean bond length averages each kind of bond's median. The formation energy is from the elements' crystals and molecules, whose runs had their own cutoff and k-meshes, with no correction. The electrons' responses are plain r²SCAN's. The spectrum is of independent electrons on a finer mesh, with the empty bands raised by HSE06's shift. Tauc's line is fitted where α is 30,000 to 200,000 per cm, and no gap is given where it ends well below the cells' lowest transitions. The index is at 633 nm, from ε∞ in a finite field, with that spectrum's dispersion.", "check_against_measurements": {"summary": "Against measurements on dense films and bulk glasses of oxides and oxynitrides, this method's mean error, and its root-mean-square error in a change, were: density 1% low and 5% (45 cases); Young's modulus 18% low and 21% (29 cases); index 1% high and 3% (34 cases); dielectric constant κ 3% low and 37% (76 cases); Tauc gap 13% low and 23% (31 cases, and 1 with no value). Over amorphous materials of all sorts, they were 1% high and 2% for 50 bond lengths, and 1% high and 13% for 53 coordination numbers. No formation energy or thermal conductivity was compared.", "properties": {"density": {"bar": "met", "least_change_taken_as_resolved": "12%"}, "Young's modulus": {"bar": "missed, with an error in a change of 21% (23% among films), against a bar of 11% and 64% for predicting no change", "least_change_taken_as_resolved": "26%"}, "refractive index": {"bar": "missed, with an error in a change of 4.1% among films, against a bar of 3.5% and 19% for predicting no change", "least_change_taken_as_resolved": "7%"}, "dielectric constant κ": {"bar": "missed, with an error in a change of 37% (45% among films), against a bar of 15% and 90% for predicting no change", "least_change_taken_as_resolved": "57%"}, "Tauc gap": {"bar": "missed, with an error in a change of 23%, against a bar of 9% and 39% for predicting no change", "least_change_taken_as_resolved": "26%"}, "mean bond length": {"bar": "missed, with an error in a change of 2.7% among films, against a bar of 2% and 22% for predicting no change", "least_change_taken_as_resolved": "4%"}, "mean coordination number": {"bar": "missed, with an error in a change of 13% (15% among films), against a bar of 10% and 69% for predicting no change", "least_change_taken_as_resolved": "17%"}}}, "atoms_in_the_cell": {"Al": 4, "Hf": 18, "O": 66, "Si": 12}, "density_g_per_cm3": 6.271, "youngs_modulus_gpa": 133.25, "mean_coordination": 5.265, "mean_bond_length_angstrom": 1.94, "formation_energy_ev_per_atom": -3.382, "static_dielectric_constant": 10.441, "refractive_index": 1.844, "tauc_gap_ev": 5.883, "bulk_modulus_gpa": 98.465, "shear_modulus_gpa": 52.277, "electronic_dielectric_constant": 3.326, "hse06_gap_between_levels_at_gamma_ev": 5.7, "failures": [], "structure_from_the_learned_potential": {"cubic_cell_side_angstrom": 10.792, "positions_angstrom": {"Al": [[5.118, 3.263, 4.796], [2.539, 4.062, 4.499], [1.018, 6.95, 6.306], [5.33, 0.66, 3.602]], "Hf": [[9.806, 6.918, 10.223], [7.898, 0.518, 8.691], [3.605, 3.544, 1.744], [3.384, 5.73, 7.011], [2.354, 8.999, 10.395], [4.65, 0.977, 7.149], [4.948, 1.028, 0.241], [1.141, 4.515, 9.208], [8.377, 2.452, 0.302], [8.294, 3.053, 3.351], [1.045, 1.842, 0.569], [1.99, 0.006, 2.857], [5.121, 8.655, 7.856], [10.503, 4.518, 5.351], [8.902, 8.058, 6.575], [3.826, 8.653, 4.669], [0.439, 4.936, 1.687], [6.949, 6.258, 8.612]], "O": [[8.95, 7.08, 8.431], [1.184, 9.401, 1.54], [6.624, 3.646, 4.104], [10.526, 3.926, 7.357], [9.458, 5.974, 1.32], [0.819, 5.937, 10.63], [10.05, 6.445, 5.794], [6.043, 10.578, 8.178], [1.273, 2.935, 5.129], [1.648, 0.19, 10.272], [3.977, 10.352, 3.473], [2.912, 1.428, 1.448], [8.786, 2.458, 8.913], [8.112, 1.637, 2.015], [3.275, 4.424, 8.662], [4.882, 7.195, 3.863], [9.298, 9.79, 8.075], [9.82, 4.76, 9.509], [10.239, 3.125, 0.754], [6.643, 10.351, 3.797], [4.379, 9.818, 0.204], [6.692, 1.518, 10.151], [4.673, 5.206, 2.008], [6.979, 7.904, 7.07], [0.731, 6.74, 2.544], [2.04, 4.414, 2.838], [9.973, 4.292, 3.376], [5.369, 1.576, 2.064], [8.992, 3.102, 5.412], [8.812, 0.962, 4.318], [8.998, 0.365, 10.63], [10.592, 1.209, 6.346], [1.48, 6.02, 7.839], [3.775, 2.974, 3.681], [2.723, 7.603, 0.994], [5.03, 6.571, 7.604], [0.507, 8.477, 9.493], [1.713, 0.299, 4.797], [7.892, 4.724, 7.659], [3.652, 0.798, 8.995], [7.052, 6.282, 2.496], [8.887, 9.902, 2.41], [5.207, 1.538, 5.242], [1.905, 3.77, 0.469], [2.147, 8.61, 3.61], [0.22, 8.456, 6.856], [5.161, 2.74, 7.916], [1.162, 10.562, 7.969], [8.726, 9.217, 4.981], [9.09, 8.563, 0.231], [6.068, 8.144, 9.633], [4.396, 2.971, 10.584], [2.493, 1.518, 7.002], [7.668, 6.222, 10.554], [3.999, 4.38, 5.651], [0.506, 1.166, 2.322], [2.789, 7.494, 6.057], [7.696, 4.042, 1.42], [5.801, 4.824, 9.447], [3.396, 8.52, 8.815], [5.364, 7.722, 1.364], [7.956, 1.078, 6.807], [1.591, 5.389, 5.371], [6.852, 9.894, 0.663], [1.247, 2.356, 9.181], [4.425, 9.779, 6.284]], "Si": [[1.325, 1.446, 5.82], [9.151, 3.944, 8.266], [1.668, 7.946, 2.18], [9.109, 1.531, 5.82], [8.52, 9.907, 0.841], [4.716, 3.718, 9.144], [2.019, 0.957, 8.729], [0.109, 9.386, 8.192], [8.229, 10.247, 3.844], [5.436, 6.554, 2.472], [7.884, 5.651, 1.266], [5.692, 8.804, 0.273]]}}, "structure_relaxed_by_dft": {"cubic_cell_side_angstrom": 10.767, "positions_angstrom": {"Al": [[5.115, 3.26, 4.812], [2.545, 4.049, 4.501], [1.014, 6.94, 6.281], [5.31, 0.691, 3.581]], "Hf": [[9.786, 6.905, 10.192], [7.877, 0.517, 8.672], [3.618, 3.508, 1.753], [3.366, 5.73, 6.998], [2.35, 8.969, 10.365], [4.648, 0.961, 7.136], [4.94, 1.011, 0.217], [1.151, 4.51, 9.186], [8.349, 2.465, 0.29], [8.281, 3.036, 3.34], [1.044, 1.836, 0.561], [1.981, 0.001, 2.844], [5.118, 8.625, 7.833], [10.489, 4.503, 5.334], [8.876, 8.023, 6.545], [3.814, 8.657, 4.657], [0.449, 4.908, 1.687], [6.926, 6.241, 8.598]], "O": [[8.922, 7.064, 8.4], [1.17, 9.371, 1.515], [6.616, 3.628, 4.101], [10.515, 3.922, 7.344], [9.454, 5.973, 1.319], [0.825, 5.922, 10.606], [10.028, 6.426, 5.768], [6.023, 10.543, 8.185], [1.273, 2.929, 5.132], [1.633, 0.178, 10.244], [3.968, 10.345, 3.456], [2.896, 1.406, 1.437], [8.775, 2.451, 8.884], [8.079, 1.625, 1.993], [3.266, 4.409, 8.634], [4.88, 7.191, 3.878], [9.267, 9.772, 8.05], [9.786, 4.759, 9.493], [10.22, 3.127, 0.745], [6.619, 10.348, 3.77], [4.348, 9.778, 0.206], [6.677, 1.54, 10.117], [4.679, 5.182, 2.035], [6.951, 7.882, 7.044], [0.736, 6.709, 2.561], [2.045, 4.38, 2.839], [9.956, 4.273, 3.365], [5.332, 1.618, 2.045], [8.972, 3.1, 5.41], [8.791, 0.969, 4.3], [8.988, 0.382, 10.6], [10.559, 1.193, 6.338], [1.468, 6.022, 7.822], [3.769, 2.942, 3.698], [2.719, 7.573, 0.99], [5.022, 6.542, 7.598], [0.489, 8.449, 9.469], [1.724, 0.286, 4.794], [7.866, 4.711, 7.63], [3.653, 0.791, 8.994], [7.059, 6.275, 2.524], [8.87, 9.878, 2.395], [5.204, 1.532, 5.238], [1.914, 3.755, 0.47], [2.138, 8.606, 3.592], [0.211, 8.435, 6.831], [5.157, 2.73, 7.896], [1.169, 10.524, 7.944], [8.703, 9.201, 4.963], [9.036, 8.552, 0.204], [6.048, 8.122, 9.614], [4.379, 2.954, 10.557], [2.492, 1.508, 6.999], [7.648, 6.217, 10.537], [3.999, 4.379, 5.648], [0.5, 1.167, 2.324], [2.781, 7.496, 6.036], [7.69, 4.043, 1.423], [5.795, 4.808, 9.445], [3.378, 8.479, 8.78], [5.371, 7.701, 1.378], [7.911, 1.068, 6.784], [1.602, 5.381, 5.361], [6.818, 9.905, 0.649], [1.246, 2.351, 9.158], [4.42, 9.767, 6.271]], "Si": [[1.321, 1.434, 5.814], [9.132, 3.94, 8.242], [1.656, 7.922, 2.174], [9.078, 1.527, 5.811], [8.497, 9.902, 0.828], [4.706, 3.706, 9.123], [2.018, 0.951, 8.708], [0.099, 9.361, 8.166], [8.206, 10.23, 3.825], [5.437, 6.536, 2.492], [7.879, 5.655, 1.276], [5.675, 8.782, 0.279]]}}, "run_times": ["melt and quench on the learned potential PET-MAD-S 1.6 (with VASP's single points, to correct its pressure), 6 runs (97 to 100 atoms): 5,259 to 11,950 s each on 4 vCPUs (AMD EPYC).", "r²SCAN+rVV10 relaxation in VASP, 6 runs (97 to 100 atoms): 222 to 685 s each on 16 vCPUs (AMD EPYC, Intel Xeon).", "r²SCAN response to a field in VASP, 4 runs (97 to 100 atoms): 669 to 1,585 s each on 16 vCPUs (AMD EPYC, Intel Xeon).", "r²SCAN+rVV10 force constants in VASP, 4 runs (97 to 100 atoms): 601 to 710 s each on 16 vCPUs (AMD EPYC, Intel Xeon).", "r²SCAN+rVV10 elastic constants in VASP, 6 runs (97 to 100 atoms): 646 to 1,254 s each on 16 vCPUs (AMD EPYC, Intel Xeon).", "HSE06 levels in VASP, 4 runs (97 to 100 atoms): 110 to 229 s each on 16 vCPUs (AMD EPYC, Intel Xeon).", "r²SCAN optical spectrum in VASP, 4 runs (97 to 100 atoms): 458 to 823 s each on 16 vCPUs (AMD EPYC)."]}